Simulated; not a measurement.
{"title": "A matched pair for the selective deposition of Si₃N₄: SiH₂I₂, with SiMe₃(NMe₂) as the inhibitor, on H-terminated Si and on SiOCH", "precursor": "SiH₂I₂ [diiodosilane]", "inhibitor": "SiMe₃(NMe₂) [(dimethylamino)trimethylsilane]", "co-reactant": "NH₃ [ammonia]", "method": "Plane-wave PAW DFT, on periodic slabs. Learned potentials quenched any glass and proposed the poses and paths, and r²SCAN+rVV10 refined the lowest, so it gives the structures, bond lengths and charges. The other functionals' energies are single points on those structures, with hybrids only where the slab has a gap. A lower pose or path may exist, and only a few sorts of first reaction were searched. On a layer those were up to three sorts at what is left of the surface, and one attack on the inhibitor.", "known_errors": "Such calculations failed our test of whether they predict a measured selectivity. A kinetic rule, which we fixed beforehand, turned their energies into a call of growth on one surface, on the other, or with no selectivity. It was right for 22 of 50 published cases (44%), where always saying “no selectivity” is right for 25. Of the 25 selective cases it got 6 and had 3 backwards, and it called 9 of the other 25 selective. Where all the functionals agreed it was right for 19 of 38. On 24 further cases it got 11, as does that same guess. This tests the slabs, the energies and that rule together, and says nothing of any one energy's accuracy. The simpler comparisons of rates that are given here weren't tested themselves, and neither they nor the methods' agreement should be read as a forecast of whether or where a film grows. Each surface is one small, ideal patch, which is taken to stay as it is. A rate is that of the most reactive site that was found, however scarce, so a face with few such sites can seem as reactive as one with many. Steps, grain boundaries, dirt, later reactions, the precursor's decomposition in the gas and the growth of nuclei are left out, so a ratio of first steps' rates isn't a film's selectivity. This method's transition states missed our check against measurements: r²SCAN+rVV10 put 18 of 19, mostly of small molecules on silicon and metals, lower against the gas than experiments do, and was off by 0.38 eV on average (76% of their mean size, or 3.7 decades in a rate at 250 °C), and rev-vdW-DF2 by 0.30 eV (59%). A second check judged r²SCAN+rVV10's mean errors by pass marks that we fixed beforehand. Its measurements are mostly of small molecules, and its desorptions mostly of weakly bound ones, near 200 K. The 55 free-energy barriers to desorption from metals were 22% off, mostly too high, which passes, but is no better than guessing one value for all (rev-vdW-DF2 was 30% off, mostly too low, and misses). Without Au and Ag r²SCAN+rVV10's error is 32%, which would miss. The 31 on bare oxides and graphite were 18% off, which passes (rev-vdW-DF2 was 29% off, and misses). The 20 prefactors of desorption were 1.5 decades off, mostly too high, which only just passes, but is no better than guessing one value for all. The 16 free-energy barriers to a first reaction on metals were 26% off, mostly too low, which misses (rev-vdW-DF2 was 26% off, mostly too low, and misses). The 14 free-energy barriers to a layer's decomposition on metals were 51% off, mostly too high, which misses, and is no better than guessing one value for all (rev-vdW-DF2 was 50% off, and misses). The worst was four times too high, in a perfect layer that left its fragments no free site, and 3 more layers gave no value. The 10 chances that a precursor reacts at a collision were 4.2 decades off, too high in 8, which misses, and is no better than guessing one value for all (rev-vdW-DF2 was 4.0 decades off, too high in 8, and misses). About half of those references are our estimates from the dose that saturates a face, whereas the calculation is for its best site. The 12 chances that H₂ or CH₄ reacts at a collision with a metal were 1.6 decades off, too high in 12, which passes (rev-vdW-DF2 was 1.0 decades off, too high in 10, and passes). The 43 full layers' densities were 27% off, which misses. On metals the outcome was right for 42 of 43 molecules that react on heating, and 18 of 27 that leave whole, which misses. Another 5 of its slowest cases hadn't ended. No rate was checked for a precursor of Mo, Ru or Hf, on a native oxide, or for any precursor on a layer. Our H-terminated Si(100) is taken to keep all its H, but a dimer's loss of H₂ costs only 2.2 eV on average in r²SCAN+rVV10. So a hot face has some bare dimers, whose reactions are left out, and can outweigh those that are given. The SiOCH slab may not be in its lowest form. ", "definitions": "Energies are electronic ones, in eV, with no zero-point term. A binding energy, a top and a reaction energy count from the surface and the molecule apart, and are negative where they lie lower. A reaction's top is its highest saddle, or what stands in for one, and its products may lie higher still. Its barrier is that top above the whole molecule's bound state, as it's given. No barrier was searched between that state and the gas or a path's start, so the desorption barrier is taken as the binding's size. A reaction's values are those of the site where its path was followed, and its product may lie lower at another. A table of the fastest reaction's rates takes each method's own fastest at each temperature. But on a layer each reaction's way in from the gas was followed too, and gives the top where it's the harder step. A layer's loss counts from the intact layer, with any co-reactant apart. It's that of one of the better-held molecules, so a weaker one may go sooner, and the last ones later. A method that has no value for it is given r²SCAN+rVV10's in the fates. Those and the uptakes are a freshly dosed layer's, before any co-reactant. A star marks what is bound to the surface, and ·H a molecule or ligand that has taken up a hydrogen.", "rates": {"about": "Rates are by transition-state theory, from each named method's energies on r²SCAN+rVV10's structures, with a value for each temperature. The spread is the range of the methods' logarithms. rev-vdW-DF2 and optB88-vdW are close kin, so their agreement shows little. Gases are ideal, with their translation, rigid rotation, symmetry number and spin. Calculated vibrations are r²SCAN+rVV10's harmonic ones, of the whole molecule and of the surface's light atoms that it engages. A small imaginary one counts as real, and any under 50 cm⁻¹ is raised to that. Vibrations from the clean face are r²SCAN+rVV10's harmonic ones for the same sort of state without the inhibitor, so they leave out any entropy that crowding takes. Estimated vibrations come from a rule of ours, which turns a gas's rigid motions into soft vibrations and is fitted to calculated ones, so their prefactors are only typical ones. On 919 calculated states, most of them outside that fit, it misses the free energy's thermal part by 12% on average (about 13-fold in a rate at 280 °C), and by far more with bulky ligands, so it's shifted to match a like calculated state where there is one. Every site is taken to cover 0.2 nm², to match the calculated one, to ignore its neighbours and to trap each molecule that strikes it while it's empty. Desorption follows from that by detailed balance. “At once” marks a constant over kT/h, about 10¹³ s⁻¹, where this theory fails and no spread is given. A reaction's rate is how fast an unreacted site is converted for good, if that were its only reaction. A product can fall back until its by-product leaves, or until a further step uses it up, which is assumed to take a second. Only the time that a site spends unreacted is counted, so a rate can exceed that step's. A layer's group that leaves as a molecule counts as lost only once it's in the gas. The rate includes the wait for a molecule, so it can't exceed the collisions, and methods that all reach that limit may still differ on the barrier. Tunnelling, other conformers and a weakly bound molecule's free gliding are left out, so the spread isn't the whole error. These are single steps on an ideal face, and not rates of growth.", "celsius": [250, 400, 550], "pressures_Pa": {"precursor": 10, "inhibitor": 100, "co-reactant": 100}}, "surfaces": {"H-terminated Si": {"is": "Si(100)-(2×1), with one H on each dimer atom", "note": "This is the flat monohydride, whereas a wafer that was last cleaned in HF is rougher and richer in H.", "slab's_band_edges_from_the_vacuum_eV": {"r²SCAN+rVV10": {"highest_filled": -5.24, "lowest_empty": -3.56}, "HSE06-D3(BJ)": {"highest_filled": -5.49, "lowest_empty": -3.37}}}, "SiOCH": {"is": "methylated amorphous SiO₂ (a model of SiOCH), with 2.8 Si–CH₃ and 1.4 OH per nm²", "note": "This is one patch of 1.5 nm² of one glass, whose sites differ from each other and from other patches'. It has strained small rings, and hollows about 5 Å deep. Its methyls are all on top, where a real low-k film also has them inside, and often pores.", "slab's_band_edges_from_the_vacuum_eV": {"r²SCAN+rVV10": {"highest_filled": -7.73, "lowest_empty": -1.43}, "HSE06-D3(BJ)": {"highest_filled": -8.57, "lowest_empty": -1.24}}}}, "precursor_on_the_clean_surfaces": {"H-terminated Si": {"cell": "1.18 nm², 80 atoms before the gas, 2×2 k-points and 510 eV", "whole_molecule": {"held_by": "no bond or hydrogen bond, going by distances", "shortest_distances_Å": {"its Si to the face's H": 2.77}, "binding_energy_eV": {"r²SCAN+rVV10": -0.37, "rev-vdW-DF2": -0.38, "optB88-vdW": -0.51, "HSE06-D3(BJ)": -0.62, "ωB97M-V": -0.5, "spread": "0.25 eV (68%)"}, "vibrations": "calculated", "desorption": {"log10_rate_constant_per_second": {"r²SCAN+rVV10": ["at once", "at once", "at once"], "rev-vdW-DF2": ["at once", "at once", "at once"], "optB88-vdW": ["at once", "at once", "at once"], "HSE06-D3(BJ)": [12.0, 13.1, "at once"], "ωB97M-V": ["at once", "at once", "at once"]}}}, "fastest_reaction_by_r²SCAN+rVV10_at_400_C": {"equation": "Si–H* + SiH₂I₂ → Si–I* + SiH₃I", "sort": "a swap of its I for the hydrogen of the face's Si–H", "lengths_at_its_top_Å": {"Si–H, parting": 1.74, "Si–I, forming": 3.32, "Si–H, forming": 1.57}, "barrier_eV": {"r²SCAN+rVV10": 1.42, "rev-vdW-DF2": 1.31, "optB88-vdW": 1.34, "HSE06-D3(BJ)": 1.36, "ωB97M-V": 1.56, "spread": "0.25 eV (18%)"}, "top_eV": {"r²SCAN+rVV10": 1.05, "rev-vdW-DF2": 0.93, "optB88-vdW": 0.84, "HSE06-D3(BJ)": 0.74, "ωB97M-V": 1.06, "spread": "0.32 eV (30%)"}, "reaction_energy_with_the_by_product_in_the_gas_eV": {"r²SCAN+rVV10": -0.25, "rev-vdW-DF2": -0.28, "optB88-vdW": -0.31, "HSE06-D3(BJ)": -0.37, "ωB97M-V": -0.29, "spread": "0.12 eV (48%)"}, "desorption_barrier_of_the_by_product_eV": {"r²SCAN+rVV10": 0.26, "rev-vdW-DF2": 0.25, "optB88-vdW": 0.34, "HSE06-D3(BJ)": 0.39, "ωB97M-V": 0.33, "spread": "0.14 eV (54%)"}, "vibrations": "calculated", "log10_prefactor_per_second_at_400_C": 13.1}, "log10_rate_of_the_fastest_reaction_per_site_per_second": {"r²SCAN+rVV10": [-10.6, -8.2, -6.6], "rev-vdW-DF2": [-9.5, -7.3, -5.9], "optB88-vdW": [-8.6, -6.6, -5.3], "HSE06-D3(BJ)": [-7.7, -5.9, -4.8], "ωB97M-V": [-10.7, -8.3, -6.7], "spread": [3.0, 2.4, 1.9]}, "other_reactions": [{"equation": "Si–H* + SiH₂I₂ → Si–SiH₂I* + HI", "doubts": ["Some of these results are doubtful; see the notes after them."], "r²SCAN+rVV10": {"top_eV": 1.21, "reaction_energy_with_the_by_product_in_the_gas_eV": 0.44}, "notes_on_the_results": {"doubts": ["Its saddle is very loose, or another motion's.", "Its path passes through a neutral SiH₃I with no bond to the face, and then climbs 1.71 eV. That molecule may desorb first, so this rate is an upper limit."]}}, {"equation": "SiH₂I₂ → SiH₂I* + I*, opening one of the face's Si–Si bonds", "r²SCAN+rVV10": {"top_eV": 1.53, "reaction_energy_eV": -0.3}}]}, "SiOCH": {"cell": "1.45 nm², 109 atoms before the gas, 1×1 k-points and 540 eV", "whole_molecule": {"held_by": "1 hydrogen bond between its I and the face's H", "shortest_distances_Å": {"its I to the face's H": 2.76}, "bader_charge_of_the_bound_molecule_e": 0.07, "binding_energy_eV": {"r²SCAN+rVV10": -0.56, "rev-vdW-DF2": -0.56, "optB88-vdW": -0.78, "HSE06-D3(BJ)": -0.85, "ωB97M-V": -0.65, "spread": "0.29 eV (52%)"}, "vibrations": "calculated", "desorption": {"log10_rate_constant_per_second": {"r²SCAN+rVV10": [12.6, "at once", "at once"], "rev-vdW-DF2": [12.7, "at once", "at once"], "optB88-vdW": [10.5, 11.9, 12.8], "HSE06-D3(BJ)": [9.9, 11.5, 12.4], "ωB97M-V": [11.8, 12.9, "at once"], "spread": [2.8, null, null]}}}, "fastest_reaction_by_r²SCAN+rVV10_at_400_C": {"equation": "O–H* + SiH₂I₂ → O–SiH₂I* + HI", "sort": "exchange of its I with the face's O–H", "lengths_at_its_top_Å": {"O–H, parting": 0.99, "Si–I, parting": 2.75, "H–I, forming": 2.36, "Si–O, forming": 1.87}, "barrier_eV": {"r²SCAN+rVV10": 0.83, "rev-vdW-DF2": 0.89, "optB88-vdW": 0.94, "HSE06-D3(BJ)": 0.94, "ωB97M-V": 0.92, "spread": "0.11 eV (13%)"}, "top_eV": {"r²SCAN+rVV10": 0.27, "rev-vdW-DF2": 0.33, "optB88-vdW": 0.16, "HSE06-D3(BJ)": 0.09, "ωB97M-V": 0.26, "spread": "0.24 eV (89%)"}, "reaction_energy_with_the_by_product_in_the_gas_eV": {"r²SCAN+rVV10": -0.52, "rev-vdW-DF2": -0.48, "optB88-vdW": -0.65, "HSE06-D3(BJ)": -0.6, "ωB97M-V": -0.62, "spread": "0.17 eV (33%)"}, "desorption_barrier_of_the_by_product_eV": {"r²SCAN+rVV10": 0.19, "rev-vdW-DF2": 0.16, "optB88-vdW": 0.23, "HSE06-D3(BJ)": 0.25, "ωB97M-V": 0.2, "spread": "0.09 eV (47%)"}, "vibrations": "calculated", "log10_prefactor_per_second_at_400_C": 11.1}, "log10_rate_of_the_fastest_reaction_per_site_per_second": {"r²SCAN+rVV10": [-5.2, -4.5, -4.0], "rev-vdW-DF2": [-5.9, -5.0, -4.3], "optB88-vdW": [-4.2, -3.6, -3.3], "HSE06-D3(BJ)": [-3.5, -3.1, -2.9], "ωB97M-V": [-5.2, -4.4, -3.9], "spread": [2.4, 1.9, 1.4]}, "other_reactions": [{"equation": "O–H* + SiH₂I₂ → O–SiHI₂* + H₂", "r²SCAN+rVV10": {"top_eV": 0.9, "reaction_energy_with_the_by_product_in_the_gas_eV": -1.3}}]}}, "inhibitor_on_the_clean_surfaces": {"H-terminated Si": {"cell": "1.18 nm², 80 atoms before the gas, 2×2 k-points and 510 eV", "whole_molecule": {"held_by": "no bond or hydrogen bond, going by distances", "shortest_distances_Å": {"its N to the face's H": 2.29}, "binding_energy_eV": {"r²SCAN+rVV10": -0.45, "rev-vdW-DF2": -0.45, "optB88-vdW": -0.61, "HSE06-D3(BJ)": -0.55, "ωB97M-V": -0.53, "spread": "0.16 eV (36%)"}, "vibrations": "calculated", "desorption": {"log10_rate_constant_per_second": {"r²SCAN+rVV10": ["at once", "at once", "at once"], "rev-vdW-DF2": ["at once", "at once", "at once"], "optB88-vdW": [12.0, 13.1, "at once"], "HSE06-D3(BJ)": [12.6, "at once", "at once"], "ωB97M-V": [12.8, "at once", "at once"]}}}, "fastest_reaction_by_r²SCAN+rVV10_at_400_C": {"equation": "Si–H* + SiMe₃(NMe₂) → Si–SiMe₃* + HNMe₂", "sort": "exchange of its NMe₂ with the face's Si–H", "lengths_at_its_top_Å": {"Si–H, parting": 2.41, "H–N, forming": 1.02, "Si–Si, forming": 2.81}, "barrier_eV": {"r²SCAN+rVV10": 1.22, "rev-vdW-DF2": 1.15, "optB88-vdW": 1.23, "HSE06-D3(BJ)": 1.08, "ωB97M-V": 1.31, "spread": "0.23 eV (19%)"}, "top_eV": {"r²SCAN+rVV10": 0.77, "rev-vdW-DF2": 0.7, "optB88-vdW": 0.62, "HSE06-D3(BJ)": 0.53, "ωB97M-V": 0.78, "spread": "0.25 eV (32%)"}, "reaction_energy_with_the_by_product_in_the_gas_eV": {"r²SCAN+rVV10": 0.11, "rev-vdW-DF2": 0.04, "optB88-vdW": 0.01, "HSE06-D3(BJ)": -0.16, "ωB97M-V": 0.1, "spread": "0.27 eV (245%)"}, "desorption_barrier_of_the_by_product_eV": {"r²SCAN+rVV10": 0.29, "rev-vdW-DF2": 0.29, "optB88-vdW": 0.38, "HSE06-D3(BJ)": 0.33, "ωB97M-V": 0.33, "spread": "0.09 eV (31%)"}, "vibrations": "calculated", "log10_prefactor_per_second_at_400_C": 11.0}, "log10_rate_of_the_fastest_reaction_per_site_per_second": {"r²SCAN+rVV10": [-10.4, -8.2, -6.8], "rev-vdW-DF2": [-9.6, -7.6, -6.4], "optB88-vdW": [-8.9, -7.1, -5.9], "HSE06-D3(BJ)": [-8.0, -6.4, -5.3], "ωB97M-V": [-10.4, -8.3, -6.9], "spread": [2.4, 1.9, 1.6]}, "other_reactions": [{"equation": "Si–H* + SiMe₃(NMe₂) → Si–NMe₂* + SiHMe₃", "r²SCAN+rVV10": {"top_eV": 0.92, "reaction_energy_with_the_by_product_in_the_gas_eV": -0.03}}, {"equation": "SiMe₃(NMe₂) → SiMe₃* + NMe₂*, opening one of the face's Si–Si bonds", "r²SCAN+rVV10": {"top_eV": 1.59, "reaction_energy_eV": 0.04}, "notes_on_the_results": {"doubts": ["At 400 °C its product mostly falls back."]}}]}, "SiOCH": {"cell": "1.45 nm², 109 atoms before the gas, 1×1 k-points and 540 eV", "whole_molecule": {"held_by": "1 hydrogen bond between its N and the face's H", "shortest_distances_Å": {"its N to the face's H": 1.68}, "bader_charge_of_the_bound_molecule_e": 0.08, "binding_energy_eV": {"r²SCAN+rVV10": -0.84, "rev-vdW-DF2": -0.79, "optB88-vdW": -0.98, "HSE06-D3(BJ)": -0.88, "ωB97M-V": -0.82, "spread": "0.19 eV (23%)"}, "vibrations": "calculated", "desorption": {"log10_prefactor_per_second_at_400_C": 18.0, "log10_rate_constant_per_second": {"r²SCAN+rVV10": [11.0, 12.6, "at once"], "rev-vdW-DF2": [11.5, 13.0, "at once"], "optB88-vdW": [9.7, 11.5, 12.7], "HSE06-D3(BJ)": [10.6, 12.3, "at once"], "ωB97M-V": [11.2, 12.7, "at once"], "spread": [1.8, 1.5, null]}}}, "fastest_reaction_by_r²SCAN+rVV10_at_400_C": {"equation": "O–H* + SiMe₃(NMe₂) → O–SiMe₃* + HNMe₂", "sort": "exchange of its NMe₂ with the face's O–H", "lengths_at_its_top_Å": {"O–H, parting": 1.65, "H–N, forming": 1.05, "Si–O, forming": 2.31}, "barrier_eV": {"r²SCAN+rVV10": 0.56, "rev-vdW-DF2": 0.52, "optB88-vdW": 0.49, "HSE06-D3(BJ)": 0.58, "ωB97M-V": 0.5, "spread": "0.09 eV (16%)"}, "top_eV": {"r²SCAN+rVV10": -0.28, "rev-vdW-DF2": -0.27, "optB88-vdW": -0.49, "HSE06-D3(BJ)": -0.3, "ωB97M-V": -0.32, "spread": "0.22 eV (79%)"}, "reaction_energy_with_the_by_product_in_the_gas_eV": {"r²SCAN+rVV10": -1.0, "rev-vdW-DF2": -0.93, "optB88-vdW": -1.06, "HSE06-D3(BJ)": -1.07, "ωB97M-V": -1.02, "spread": "0.14 eV (14%)"}, "desorption_barrier_of_the_by_product_eV": {"r²SCAN+rVV10": 0.41, "rev-vdW-DF2": 0.4, "optB88-vdW": 0.57, "HSE06-D3(BJ)": 0.46, "ωB97M-V": 0.45, "spread": "0.17 eV (41%)"}, "vibrations": "calculated", "log10_prefactor_per_second_at_400_C": 11.9}, "log10_rate_of_the_fastest_reaction_per_site_per_second": {"r²SCAN+rVV10": [0.3, 0.0, -0.2], "rev-vdW-DF2": [0.2, -0.1, -0.3], "optB88-vdW": [2.2, 1.5, 1.1], "HSE06-D3(BJ)": [0.4, 0.1, -0.1], "ωB97M-V": [0.6, 0.2, 0.0], "spread": [2.0, 1.6, 1.4]}}}, "inhibitor_layers": {"H-terminated Si": {"no_layer": "No layer was built, since by r²SCAN+rVV10 the whole molecule leaves within a second even at 100 °C, and no reaction that was found would leave a lasting product within an hour at 1 kPa and up to 400 °C."}, "SiOCH": {"form": "a layer of SiC₃H₉ from SiMe₃(NMe₂), held by Si–O bonds, in place of some of the face's H (SiMe₃(NMe₂) + H* → SiC₃H₉* + C₂H₇N)", "doubts": ["Some of these results are doubtful; see the notes after them."], "molecules_in_the_cell": 1, "molecules_per_nm2": 0.7, "height_Å": 3.1, "bonds_to_the_face": {"Si–O": {"for_each_molecule": 1.0, "mean_Å": 1.65}}, "share_of_the_face_hidden_from_above": 0.2, "widest_opening_from_above_Å": 10.4, "face's_protons_left_in_the_cell": {"O–H": 1}, "energy_of_adding_the_first_eV": {"r²SCAN+rVV10": -1.0, "rev-vdW-DF2": -0.94, "optB88-vdW": -1.09, "HSE06-D3(BJ)": -1.1, "ωB97M-V": -1.03, "spread": "0.16 eV (16%)"}, "loss_by_NH₃": {"equation": "C₃H₉Si* + NH₃ → C₃H₁₁NSi + H*", "top_eV": {"r²SCAN+rVV10": 1.03, "rev-vdW-DF2": 0.97, "optB88-vdW": 0.95, "HSE06-D3(BJ)": 1.1, "ωB97M-V": 1.06, "spread": "0.15 eV (15%)"}, "reaction_energy_with_the_by_product_in_the_gas_eV": {"r²SCAN+rVV10": 1.0, "rev-vdW-DF2": 0.96, "optB88-vdW": 1.12, "HSE06-D3(BJ)": 1.1, "ωB97M-V": 1.04, "spread": "0.16 eV (16%)"}, "vibrations": "calculated", "log10_rate_per_molecule_per_second": {"r²SCAN+rVV10": [-9.6, -7.1, -5.5], "rev-vdW-DF2": [-9.1, -6.7, -5.2], "optB88-vdW": [-8.8, -6.6, -5.1], "HSE06-D3(BJ)": [-10.2, -7.7, -6.0], "ωB97M-V": [-9.9, -7.4, -5.7], "spread": [1.4, 1.1, 0.9]}}, "notes_on_the_results": {"doubts": ["The layer that we call full hides 20% of the face, not counting the face's own groups, and has an opening 10.4 Å wide. One more molecule can be added, and only our criterion on its energy stops the layer there."]}}}, "precursor_on_a_full_layer": {"SiOCH": {"cell": "1.45 nm², with 121 atoms in the slab and its layer, 1×1 k-points and a cutoff of 540 eV", "not_searched": ["The clean face's reaction O–H* + SiH₂I₂ → O–SiHI₂* + H₂ wasn't searched here."], "whole_molecule": {"held_by": "no bond or hydrogen bond, going by distances", "shortest_distances_Å": {"its I to the face's H": 2.97}, "height_of_its_Si_above_the_undisturbed_layer's_highest_heavy_atom_Å": -2.7, "bader_charge_of_the_bound_molecule_e": 0.06, "binding_energy_eV": {"r²SCAN+rVV10": -0.5, "rev-vdW-DF2": -0.48, "optB88-vdW": -0.72, "HSE06-D3(BJ)": -0.79, "ωB97M-V": -0.64, "spread": "0.31 eV (62%)"}, "vibrations": "estimated", "desorption": {"log10_rate_constant_per_second": {"r²SCAN+rVV10": ["at once", "at once", "at once"], "rev-vdW-DF2": ["at once", "at once", "at once"], "optB88-vdW": [11.3, 12.5, "at once"], "HSE06-D3(BJ)": [10.6, 12.0, 12.9], "ωB97M-V": [12.1, "at once", "at once"]}}}, "fastest_reaction_by_r²SCAN+rVV10_at_400_C": {"equation": "O–H* + SiH₂I₂ → O–SiH₂I* + HI", "sort": "exchange of its I with the face's O–H", "lengths_at_its_top_Å": {"O–H, parting": 1.0, "Si–I, parting": 2.84, "H–I, forming": 2.32, "Si–O, forming": 1.85}, "barrier_eV": {"r²SCAN+rVV10": 1.31, "rev-vdW-DF2": 1.31, "optB88-vdW": 1.38, "HSE06-D3(BJ)": 1.45, "ωB97M-V": 1.42, "spread": "0.14 eV (11%)"}, "top_eV": {"r²SCAN+rVV10": 0.81, "rev-vdW-DF2": 0.83, "optB88-vdW": 0.65, "HSE06-D3(BJ)": 0.66, "ωB97M-V": 0.78, "spread": "0.18 eV (22%)"}, "reaction_energy_with_the_by_product_in_the_gas_eV": {"r²SCAN+rVV10": 0.15, "rev-vdW-DF2": 0.14, "optB88-vdW": -0.04, "HSE06-D3(BJ)": 0.1, "ωB97M-V": 0.02, "spread": "0.19 eV (127%)"}, "desorption_barrier_of_the_by_product_eV": {"r²SCAN+rVV10": 0.28, "rev-vdW-DF2": 0.22, "optB88-vdW": 0.33, "HSE06-D3(BJ)": 0.4, "ωB97M-V": 0.33, "spread": "0.18 eV (64%)"}, "vibrations": "calculated and from the clean face and estimated", "log10_prefactor_per_second_at_400_C": 12.1}, "log10_rate_of_the_fastest_reaction_per_site_per_second": {"r²SCAN+rVV10": [-9.6, -7.7, -6.5], "rev-vdW-DF2": [-9.8, -7.9, -6.6], "optB88-vdW": [-8.2, -6.6, -5.5], "HSE06-D3(BJ)": [-8.3, -6.6, -5.6], "ωB97M-V": [-9.4, -7.5, -6.3], "spread": [1.6, 1.3, 1.1]}, "other_reactions": [{"equation": "O–[C₃H₉Si]* + SiH₂I₂ → O–SiH₂I* + [C₃H₉Si]I, where the inhibitor's group is in square brackets", "r²SCAN+rVV10": {"top_eV": 1.79, "reaction_energy_with_the_by_product_in_the_gas_eV": 0.02}}]}}, "precursor_on_a_layer_with_one_molecule_missing": {"SiOCH": "The cell holds one molecule, so this is the clean surface."}, "comparison": {"about": "These are calculated steps on ideal slabs, and no forecast of whether or where a film grows, even where the methods agree. A rule that we built on such steps called 22 of 50 published cases of selective deposition rightly (44%), where always saying “no selectivity” gets 25. What follows comes from the same states as the rates above. The precursor's uptake is how often an empty site gains it for at least a second. Where the bound molecule stays that long, every collision is assumed to count, less any that a calculated saddle before that state turns back. Otherwise it's the collisions times the chance of its likeliest reaction that leaves its central atom there. It has a range where a product can fall back or carry that atom off, or where the whole molecule, if it ignored its neighbours, would fill most sites but leaves within a second, as the further step that uses that state up takes a second or no time. Where r²SCAN+rVV10 has a by-product leave within that second, its calculated exit is the further step, and gives no range. By our own criterion the inhibitor stays where a lone molecule takes the layer's form within 100 s at 100 Pa, and then can't return to the gas within a second. A form that loses an H to a metal, or an acidic one to a bare metallic nitride's N or a metal's adsorbed O (whose hop to the metal is assumed), stays instead unless it's over 0.2 eV uphill in free energy, with that H adsorbed or gone as H₂ at 0.1 Pa, and always where we lack the H's energy. The layer is then taken to be complete, unless heat removes one of its molecules, or takes one over the top of a scission on a metal (other than a β hydrogen's), within a second, which may only thin it, and the precursor then has no rate. Nor has it where a form that wouldn't last crosses such a top, or loses one of two fragments other than H, sooner than it returns to the gas. Otherwise, where no form stays the surface is taken to be clean, though a few molecules may still break there, and where only another form does, whose layer wasn't calculated, the precursor has no rate. A layer is full by our own cut-off on what a further molecule gains, and a missing molecule's site is as it was before the inhibitor came. Further bonds, cross-links and reactions of a molecule's leftover ligands are left out, and only a few sorts of loss were searched. A form that has given off a by-product is assumed not to return, though on a hydroxylated oxide it might, by taking a neighbouring OH's proton.", "the_inhibitor's_fate": {"H-terminated Si": {"r²SCAN+rVV10": ["reacts too slowly to stay", "reacts too slowly to stay", "reacts too slowly to stay"], "rev-vdW-DF2": ["reacts too slowly to stay", "reacts too slowly to stay", "reacts too slowly to stay"], "optB88-vdW": ["reacts too slowly to stay", "reacts too slowly to stay", "reacts too slowly to stay"], "HSE06-D3(BJ)": ["reacts too slowly to stay", "reacts too slowly to stay", "reacts too slowly to stay"], "ωB97M-V": ["reacts too slowly to stay", "reacts too slowly to stay", "reacts too slowly to stay"]}, "SiOCH": {"note": "These leave out its decomposition, which has no calculated rate.", "r²SCAN+rVV10": ["stays", "stays", "stays"], "rev-vdW-DF2": ["stays", "stays", "stays"], "optB88-vdW": ["stays", "stays", "stays"], "HSE06-D3(BJ)": ["stays", "stays", "stays"], "ωB97M-V": ["stays", "stays", "stays"]}}, "log10_of_the_precursor's_uptake_on_H-terminated Si_over_that_on_SiOCH": {"without the inhibitor": {"r²SCAN+rVV10": ["-7.3 to -5.4", "-5.2 to -3.8", "-3.9 to -2.7"], "rev-vdW-DF2": ["-5.4 to -3.6", "-3.8 to -2.4", "-2.7 to -1.6"], "optB88-vdW": ["-6.4 to -4.4", "-4.6 to -3.0", "-3.4 to -2.1"], "HSE06-D3(BJ)": ["-6.1 to -4.1", "-4.3 to -2.8", "-3.2 to -1.9"], "ωB97M-V": ["-7.0 to -5.5", "-5.0 to -3.9", "-3.8 to -2.8"], "spread": [1.9, 1.5, 1.2]}}, "at_400_C": {"the inhibitor": "By r²SCAN+rVV10, on H-terminated Si the inhibitor reacts too slowly to stay, and on SiOCH it stays. On SiOCH one more molecule would still lower the free energy, by about 0.4 eV, so a real layer may be denser, and may block better. On SiOCH the layer that we call full hides only 20% of the face, not counting any groups of the face's own. On SiOCH no rate is given for the layer's loss by heat.", "without the inhibitor": "By r²SCAN+rVV10, on H-terminated Si the precursor is taken up by reacting (Si–H* + SiH₂I₂ → Si–SiH₂I* + HI), at about 10^-10 s⁻¹, or at about 10^-8 s⁻¹ if the product of another path (Si–H* + SiH₂I₂ → Si–I* + SiH₃I), which can fall back or desorb, is used up at once. On H-terminated Si part of that reaction's way has no calculated top, so the rate may be too high. On H-terminated Si that reaction may have an easier way than the one that is given, so the rate may be too low. On H-terminated Si every H is taken to stay, but some may leave as H₂ at this temperature, and the uptake at the freed atoms, which is left out, could be far faster and so overturn any lead of the other face's. On SiOCH the precursor is taken up by reacting (O–H* + SiH₂I₂ → O–SiH₂I* + HI), at about 10^-4 s⁻¹. Its calculated uptake is at least tenfold faster on SiOCH by all 5 methods. It's under 10^-4 s⁻¹ on both by r²SCAN+rVV10, rev-vdW-DF2 and ωB97M-V."}}, "run_times": {"about": "Measured hours of all the calculations that this pair draws on, most of which other records share. A card is a GPU.", "programs": ["dft", "dft", "PET-MAD-S 1.6.0", "simple-dftd3 1.7"], "r²SCAN+rVV10": {"core_hours": 273.88}, "rev-vdW-DF2": {"core_hours": 16.7}, "optB88-vdW": {"core_hours": 18.48}, "HSE06-D3(BJ)": {"core_hours": 60.98, "card_hours": 0.17}, "ωB97M-V": {"core_hours": 138.75, "card_hours": 0.32}, "searches, and other runs": {"core_hours": 323.75, "card_hours": 0.29}}}